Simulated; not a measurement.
{"formula": "YSc2Ru3", "space_group": "P4/mmm", "property": "optical response and colour of a metal", "method": {"name": "r²SCAN", "program": "dft", "known_error": "In our tests on 21 metals, its reflectance near 633 nm missed the measured one by 4 percentage points in the median, but by 19 to 28 in copper, TiN and AuAl₂, and in an earlier test by 38 in VN."}, "notes": ["The spectrum is that of independent particles, without local fields or spin–orbit coupling. The free electrons' damping isn't calculated, but taken as 0.1 eV. The transitions between bands are smeared by 0.1 eV, and their lifetimes, which would smooth peaks and dips, are left out.", "A reflectance is a flat surface's at normal incidence, and the colour is that of its mirror reflection in daylight. They and ε are means over polarisations. The film is free-standing and has that mean ε, and the sunlight is AM1.5G. The sphere is far smaller than the wavelength, and a value for a range is a mean over photon energy. The dip is the lowest clear local minimum from 390 to 750 nm, and its place is only rough.", "The lowest plasmon is taken as the first energy at which ε₁ rises through zero with an ε₂ under 2, or under 5 if that zero is sharp. The strongest peak of energy loss can lie far higher. Over 8 eV ε₁ often grazes zero, so the plasmon can be many eV wide, and another zero could have counted. Its energy hasn't been tested against measurement."], "structure": {"cell": {"a": 3.258, "c": 9.786}, "sites": [["Y", "1a", 0, 0, 0], ["Sc", "2g", 0, 0, 0.3389], ["Ru", "1d", 0.5, 0.5, 0.5], ["Ru", "2h", 0.5, 0.5, 0.1804]], "relaxed_in": "r²SCAN", "starting_structure": "a calculated one from the Alexandria database"}, "values": {"unscreened_plasma_energy_of_free_electrons_eV": 6.86, "least_unscreened_plasma_energy_over_polarisations_eV": 6.43, "polarisation_of_plasmon_and_onset": "none, as they are those of the mean ε", "lowest_plasmon_eV": 11.25, "interband_onset_eV": null, "reflectance_percent": {"450 nm": 38, "550 nm": 44, "633 nm": 37, "650 nm": 36}, "permittivity_at_633_nm": {"ε1": 3.4, "ε2": 9.8}, "dip_in_reflectance": {"wavelength_nm": 660, "reflectance_percent": 36}, "interband_ε2": {"0.5 eV": 29, "0.75 eV": 14, "1 eV": 6.6, "1.25 eV": 5.8, "1.5 eV": 7.2, "2 eV": 10, "3 eV": 11, "5 eV": 11}, "colour_CIELAB": {"L*": 71, "a*": -6, "b*": 4, "C*": 7}, "sunlight_absorbed_by_an_opaque_piece_percent": 39, "daylight_through_a_10_nm_film_percent": 34, "width_of_hyperbolic_range_eV": 0.0, "absorption_of_a_small_sphere_in_water_um2_per_um3": {"400 to 700 nm": 17, "700 to 1350 nm": 9.1}, "mean_interband_ε2_from_800_to_2500_nm": 11}, "ground_state": {"method": "r²SCAN", "program": "dft", "energy_above_hull_meV_per_atom": 34, "magnetic_order": "none"}, "notes_on_the_results": {"notes": ["The free electrons' plasma energy is 6.86 eV (7.1 across c and 6.4 along c). The mean ε₁ first rises through zero at 1.82 eV, but with an ε₂ of 7.8 that is too damped to count as a plasmon. The lowest zero that is sharp, or has little loss, is the plasmon at 11.25 eV.", "Up to 8 eV, the mean ε₂ of the transitions between bands has a local peak of 22 at 4.1 eV. It is already over 1 at 0.3 eV, the lowest energy that is looked at, so no onset is given. A clear window, in which it stays under 1 just above the plasmon, is looked for only where the plasmon lies under 5 eV.", "At 633 nm, depending on the polarisation, it reflects 35% across c and 40% along c, a contrast of 6 points by the unrounded values.", "Between 0.5 and 5 eV, a small sphere of it in water absorbs with its most prominent peak at 1.73 eV, where its cross-section for each volume is 24 μm² per μm³ and ε is −2.7 + 7.0i for the polarisation that absorbs most. By 5 eV that cross-section has risen further, to 44. The sphere's plasmon needs ε₁ near −3.5 and a small ε₂."]}, "run_times": {"this_property": ["r²SCAN single point with independent-particle optics (6 atoms, 588 k-points, 147-point k-mesh for the optics, 104 bands, k·p interpolation between the k-points): 61 s on 4 vCPUs (AMD EPYC)."]}}